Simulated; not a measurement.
{"formula": "SrYIrO6", "space_group": "P-31c", "property": "Bader charges", "method": {"name": "r²SCAN, with Bader's analysis of the density", "program": "our DFT code", "known_error": "In our tests on over 100 crystals, our DFT code's and VASP's mean charges of an element differed by 0.01 e in the median, and by about 0.3 e at most, in perchlorates, where our DFT code's match a calculation with all the electrons."}, "notes": ["A Bader charge is not an oxidation state: in a salt it's usually smaller, and in an alloy it also counts how the atoms share the space.", "Our own script averages the atoms' charges, and gives any maximum of the density on a bond between two like atoms of a non-metal or metalloid to those atoms.", "Electrons between the atoms, as in an electride, count as an atom's unless the density has a maximum there.", "The values leave out spin–orbit coupling.", "The remaining notes are on the crystal's structure and ground state.", "Without a U, r²SCAN can turn an insulating oxide or halide with moments into a metal.", "The magnetic orders were compared without spin–orbit coupling, which is strong on Ir, and can change which is lowest.", "r²SCAN can give a metal moments that are too large, or that the real one lacks, and can choose the wrong order."], "caution": "The crystal's structure or ground state is in some doubt; see the notes after the results.", "values": {"mean_charges_e": {"Sr": 1.69, "Y": 2.25, "Ir": 2.44, "O": -1.06}, "mean_basin_volumes_Å3": {"Sr": 17.7, "Y": 12.8, "Ir": 10.1, "O": 15.8}}, "structure": {"cell": {"a": 5.551, "c": 10.167}, "sites": [["Sr", "2b", 0, 0, 0], ["Y", "2c", "1/3", "2/3", 0.25], ["Ir", "2d", "2/3", "1/3", 0.25], ["O", "12i", 0.0463, 0.3907, 0.644]], "relaxed_in": "r²SCAN", "starting_structure": "a calculated one from the Alexandria database"}, "ground_state": {"method": "r²SCAN", "program": "our DFT code", "energy_above_hull_meV_per_atom": 116, "magnetic_order": "ferromagnetic"}, "notes_on_the_results": {"notes": ["The remaining notes are on the crystal's structure and ground state.", "The Ir ions lie on a symmetry axis and, by a rough count from the net moment, may have their d level partly filled. Uniform strains that split it led to no clearly lower state, but no run started from a Jahn–Teller distortion that alternates from ion to ion. So r²SCAN could have missed a gap that needs such a distortion, or an order of the orbitals or charges."]}, "run_times": {"this_property": ["Our DFT code, r²SCAN single point with Bader charges (18 atoms, 384 k-points, spin-polarised): 31 s on 16 vCPUs (AMD EPYC)."]}}